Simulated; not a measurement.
{"formula": "ZrGeF6", "space_group": "P2/c", "property": "relaxed structure and formation energy", "method": {"name": "r²SCAN+rVV10", "program": "dft", "known_error": "On layered crystals in our tests, it missed measured formation enthalpies by 0.08 eV per atom and volumes by 1.9% on average; but in 131 F-rich crystals, r²SCAN+rVV10, mostly without a U, made every volume smaller than the measured one, by 6% on average. Its competing phases and elements may have used one too. Put on one zero, their energies agreed within 0.13 meV per atom in nine of ten, but about one magnetic run in fifty ended in another state."}, "notes": ["A learned potential took the relaxation's first steps, and DFT finished it. No distortion of lower symmetry was looked for, except any that an order of spins or orbitals brings, so the crystal may be unstable against one.", "The hull is built from a list of measured and predicted phases of these elements, in the same method. Most of those were relaxed by a learned potential and then loosely by DFT, which in a few left the potential's cell as it was.", "In our tests the cohesive energies of 22 transition metals missed by 0.4 eV per atom on average, and a compound carries its elements' errors in proportion.", "A label such as F1 counts that element's sites, in the structure's order.", "The gap of a halide in r²SCAN+rVV10 is typically 25 to 35% too narrow, by our tests."], "values": {"formation_energy_eV_per_atom": -3.37, "energy_above_hull_meV_per_atom": 18, "cohesive_energy_eV_per_atom": 5.29, "band_gap_eV": 4.83, "gap_is_direct": false, "least_direct_gap_eV": 4.88, "density_g_per_cm3": 4.43, "volume_Å3_per_atom": 13.01, "magnetic_order": "none", "dimensions_of_bonding": 2, "is_polar": false, "nearest_neighbours_Å": {"Ge–F": 1.91, "Zr–F": 2.02}, "neighbours": {"Zr": "8 F at 2.02 to 2.23 Å [ZrF₈ triangular dodecahedron]", "Ge": "4 F (2 at 1.91 and 2 at 2.20 Å, the nearest two 90° apart) [GeF₄, all to one side, with angles of 80, 81, 90 and 153°]", "F1": "2 Zr at 2.07 and 2.23 Å (113° apart)", "F2": "1 Zr at 2.02 Å and 1 Ge at 2.20 Å (Zr–F–Ge 140°)", "F3": "1 Ge at 1.91 Å and 1 Zr at 2.16 Å (Ge–F–Zr 153°)"}, "shortest_distances_of_other_pairs_Å": {"Zr–Zr": 3.58, "Ge–Ge": 3.68, "Zr–Ge": 3.96}, "lowest_mixture_of_other_formulas": [{"formula": "ZrF4", "space_group": "P2_1/c", "share_of_atoms": 0.625, "formation_energy_eV_per_atom": -4.088, "structure_is_from": "the Materials Project"}, {"formula": "Ge3F8", "space_group": "P2_1/c", "share_of_atoms": 0.344, "formation_energy_eV_per_atom": -2.425, "structure_is_from": "the Materials Project"}, {"formula": "Ge", "share_of_atoms": 0.031}], "energy_above_that_mixture_meV_per_atom": 18}, "structure": {"cell": {"a": 6.422, "b": 5.195, "c": 7.114, "beta": 118.74}, "sites": [["Zr", "2e", 0, 0.0363, 0.25], ["Ge", "2f", 0.5, 0.5902, 0.25], ["F", "4g", 0.105, 0.1963, 0.0173], ["F", "4g", 0.2424, 0.3112, 0.4174], ["F", "4g", 0.3256, 0.15, 0.8053]], "relaxed_in": "r²SCAN+rVV10", "before_relaxation": {"source": "a guess, made by putting other elements into another crystal's structure, and relaxing or resizing it with learned potentials", "space_group": "P2/c", "cell": {"a": 6.475, "b": 5.469, "c": 7.066, "beta": 118.28}, "sites": [["Zr", "2e", 0, 0.0399, 0.25], ["Ge", "2f", 0.5, 0.6173, 0.25], ["F", "4g", 0.1008, 0.1887, 0.0143], ["F", "4g", 0.2443, 0.2965, 0.4179], ["F", "4g", 0.3242, 0.1401, 0.804]]}}, "notes_on_the_results": {"notes": ["Through its 8 F, Zr shares edges with 2 Zr, and corners with 4 Ge. Through its 4 F, Ge shares corners with 4 Zr.", "The strongest bonds, judged by their lengths, form layers, and the shortest contact between those is Ge–F at 2.85 Å.", "The formation energy is relative to ω-Zr (lower in r²SCAN+rVV10 than its usual form), diamond Ge and F₂ molecules.", "An estimate puts this formula's other structure higher. It rests on a stored DFT result in the DFT code's r²SCAN, shifted by a fit to the scale of the DFT code's r²SCAN+rVV10. Only the shift depends on a structure that a learned potential relaxed.", "No moments survive from a start with parallel spins.", "The band gap is indirect, from the zone-boundary point k = (0.5, 0.5, 0) to the zone-boundary point k = (0.5, 0, 0). The least direct gap lies at the zone-boundary point k = (0.5, 0.5, 0). Here k is in the reciprocal axes of the conventional cell."]}, "run_times": {"relaxation_and_ground_state": ["The learned potential PET-MAD, first guess at the structure, which DFT may not use (16 atoms): 14 s on 4 vCPUs (AMD EPYC).", "r²SCAN+rVV10 single point (16 atoms, 48 k-points, spin-polarised): 17 s on 4 vCPUs (AMD EPYC).", "r²SCAN+rVV10 relaxation, 2 runs (16 atoms): 11 s (48 k-points, 10 steps) and 11 s (192 k-points, 2 steps) on 16 vCPUs (AMD EPYC).", "r²SCAN+rVV10 single point with band energies (16 atoms, 48 k-points, bands at 104 k-points): 7 s on 16 vCPUs (AMD EPYC).", "r²SCAN+rVV10 single point with band energies (16 atoms, 48 k-points, bands at 18 k-points): 12 s on 4 vCPUs (AMD EPYC).", "Together these used 11 vCPU-minutes."]}}